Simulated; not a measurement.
{"material": "amorphous SiO₂/largely crystalline HfO₂ with an oxide layer of 75% Sn and 25% Ag", "family": "dipole layers between amorphous silica and largely crystalline hafnia", "design": {"dopant": "Sn", "codopant": "Ag", "share": 25}, "added_cations_1e14_per_cm2": {"Ag": 1.81, "Sn": 5.44}, "method": "Learned potentials made this structure. NEP89 quenched the two films, and PET-MAD relaxed them, and then, with every mass set to 25 u, melted the middle of the stack at 5000 K, held it at 3200 K for 4.5 ps, cooled it to 1400 K in 9 ps and then to 100 K, and relaxed it. r²SCAN at 500 eV (PAW, Γ point, dipole correction) then relaxed it for up to 12 steps, towards 0.12 eV/Å. Atoms tagged 0 stayed where the potentials put them, and those tagged 2 moved as one body. The undoped stacks' and crystalline oxides' values were calculated beforehand in the DFT code, with the same PAW files. A threshold shift is the vacuum step of a blank, which is the same stack with a layer of HfO₂, less this stack's.", "check_against_measurements": "This method missed its check: for six elements, differences between mean shifts were 0.32 V off, where 0.25 was allowed and predicting no change gives 0.44. That supports a large change's direction, and not its size. The other quantities are unchecked. No measured shift was compared for Ag. No measured shift was compared for Sn.", "limits": "There is no silicon channel, gate metal or fixed charge, and the layer was put at the interface by hand. The potentials have no explicit long-range electrostatics. PET-MAD's energies favour large dipoles more than r²SCAN's do, so it probably exaggerates differences between layers. The slab's free faces can set its gap. The melt's height is fixed by an assumed volume for each oxide, which the added thickness mostly repeats.", "note": "This is one small glass. Its step scatters from glass to glass by 0.6 to 1.2 V, depending on the layer, so only the mean of many is a prediction. A state's shares are as the DFT code divides it among the atoms, and another division would give other shares.", "zero_of_the_shifts": "The blank only adds HfO₂ to HfO₂, which should shift nothing, yet its vacuum step lies 0.26 ± 0.05 V from that of the stack with no layer, for an unknown cause. So the zero of these shifts is unsure by about that much, and those from the blank were mostly more negative than the measured ones. This layer's mean shift is negative from the blank and positive from the stack with no layer, so the calculation doesn't show which way it moves a threshold.", "threshold_shift_of_all_cells_V": {"mean": -0.268, "standard_error": 0.071, "cells": 116, "mean_from_the_stack_with_no_layer": 0.018}, "r2SCAN": {"vacuum_step_hafnia_less_silica_eV": -1.361, "slab_gap_eV": 1.935, "highest_filled_state_shares": {"O": 0.46, "Si": 0.0, "Hf": 0.01, "Sn": 0.02, "Ag": 0.51}, "lowest_empty_state_shares": {"O": 0.57, "Si": 0.04, "Hf": 0.03, "Sn": 0.3, "Ag": 0.07}, "threshold_shift_V": 0.445, "largest_force_left_eV_per_angstrom": 0.908, "dopants": {"Ag": {"effective_coordination_number": 2.09, "oxygen_bond_angstrom": 2.212, "share_of_its_oxygens_on_Si": 0.25, "share_of_its_oxygens_on_Hf": 0.5}, "Sn": {"effective_coordination_number": 4.56, "oxygen_bond_angstrom": 2.022, "share_of_its_oxygens_on_Si": 0.4, "share_of_its_oxygens_on_Hf": 0.48}}, "Si_O_Si_bridges": 43, "oxygens_on_one_Si": 10, "O_O_bonds": 0}, "structure_from_the_learned_potentials": {"cell_angstrom": [10.5, 10.5, 30.0], "elements": "O O O O O O O O O O Si O O Si O Si O Si Si Si O O Si O Si Si O O O O O O O O O Si Si Si Si O O O O Si Si Si Si O O O O O O Si O Si Si Si O Si Si O O O Si O O O O O O O O O Hf O O Hf O O O O Hf Hf O Hf Hf O O O O O O O Hf Hf Hf O O O Hf O O O O Hf O O O O O Hf Hf O O O O Hf O O O Hf Hf O O Hf Hf O O O Hf O Hf O O Hf Hf O Hf O Hf O O O O Sn Ag Ag O O Sn Sn Sn O O O Sn O O O O O Sn O O", "tags": "111111010110011001101100110001111110100000001100101011010100010101000000212212122222111121121111122112211112221212222211212122112222211111212211111111111111111111111", "positions_angstrom": [[3.843, 5.581, 10.529], [6.022, 10.302, 15.459], [10.008, 10.009, 11.231], [1.666, 0.491, 10.056], [0.875, 6.799, 10.787], [3.297, 10.102, 15.013], [4.453, 9.65, 7.136], [10.108, 4.644, 11.344], [8.537, 1.467, 6.687], [8.774, 6.975, 11.066], [5.733, 9.146, 11.824], [7.376, 3.233, 5.374], [0.946, 4.693, 7.376], [3.658, 4.312, 11.572], [5.743, 10.417, 10.828], [6.876, 3.673, 9.297], [5.668, 2.308, 6.899], [9.017, 2.204, 13.752], [1.989, 2.036, 10.504], [7.638, 4.477, 6.415], [7.247, 4.595, 10.566], [6.968, 2.099, 9.775], [7.037, 1.801, 6.159], [3.736, 7.984, 9.195], [1.664, 9.829, 14.959], [0.14, 10.342, 9.82], [4.227, 7.091, 6.788], [0.634, 2.072, 6.967], [2.06, 8.692, 7.269], [1.148, 9.735, 13.354], [2.111, 4.591, 12.323], [7.593, 6.275, 13.256], [9.365, 0.699, 13.306], [0.956, 2.318, 11.712], [0.472, 6.152, 13.94], [10.15, 5.696, 7.4], [8.256, 7.576, 12.478], [1.544, 3.213, 7.705], [5.978, 0.838, 9.546], [6.539, 0.26, 5.782], [0.088, 8.867, 9.101], [5.784, 6.479, 8.764], [7.687, 3.846, 7.913], [4.573, 2.698, 8.025], [4.759, 0.051, 14.449], [4.677, 6.877, 9.924], [0.469, 8.68, 7.519], [9.09, 5.178, 6.274], [5.313, 7.729, 11.135], [5.279, 3.87, 8.94], [4.886, 9.683, 13.076], [10.352, 9.984, 6.744], [3.386, 2.788, 10.992], [10.111, 9.86, 12.827], [9.738, 0.863, 8.874], [0.591, 3.776, 12.306], [5.798, 6.813, 7.157], [9.951, 6.047, 10.467], [4.536, 1.378, 8.981], [9.944, 0.983, 7.274], [3.575, 8.362, 7.606], [7.224, 8.799, 12.31], [6.461, 5.6, 6.328], [6.348, 1.996, 17.344], [6.073, 9.755, 6.999], [4.941, 4.319, 12.555], [9.519, 5.755, 8.893], [6.605, 8.215, 6.847], [3.15, 3.108, 7.364], [6.627, 10.364, 8.414], [1.504, 2.949, 9.293], [10.481, 7.232, 7.002], [4.587, 1.391, 22.809], [0.991, 0.694, 15.522], [1.085, 8.112, 24.198], [1.082, 9.366, 22.615], [1.062, 5.297, 18.949], [6.334, 5.528, 23.098], [10.254, 3.287, 13.618], [1.087, 6.641, 22.81], [6.333, 4.153, 24.568], [8.081, 9.368, 22.615], [9.834, 5.529, 23.098], [4.586, 2.861, 24.2], [4.482, 5.217, 18.963], [1.08, 4.117, 20.534], [0.916, 2.439, 16.521], [9.881, 8.035, 20.692], [8.084, 6.644, 22.808], [2.904, 0.003, 20.98], [2.515, 2.191, 17.599], [1.088, 4.115, 22.618], [6.261, 7.866, 20.739], [6.324, 10.416, 20.914], [2.81, 6.616, 18.936], [1.099, 9.192, 20.444], [3.008, 1.232, 19.225], [2.836, 1.713, 24.626], [2.834, 4.154, 24.576], [8.125, 10.325, 18.896], [8.216, 3.984, 20.47], [9.83, 1.714, 24.625], [2.836, 6.964, 24.626], [6.354, 4.998, 20.822], [9.956, 2.32, 17.799], [6.197, 6.514, 19.149], [1.075, 0.302, 19.165], [6.334, 9.404, 24.573], [8.085, 1.396, 22.8], [4.585, 6.643, 22.806], [2.81, 5.337, 20.972], [9.832, 0.278, 23.099], [4.399, 4.008, 20.511], [6.333, 6.962, 24.625], [9.834, 6.964, 24.624], [4.59, 9.367, 22.613], [4.582, 4.116, 22.617], [2.834, 0.278, 23.098], [2.587, 2.83, 20.417], [8.053, 7.515, 19.052], [1.084, 1.391, 22.815], [4.566, 9.075, 20.467], [4.586, 8.112, 24.198], [9.774, 5.375, 20.886], [2.835, 9.405, 24.567], [8.084, 2.862, 24.194], [6.329, 1.014, 19.007], [10.041, 2.847, 20.522], [8.084, 4.12, 22.612], [6.339, 1.711, 24.623], [8.084, 8.113, 24.199], [9.833, 4.156, 24.569], [6.337, 0.276, 23.097], [2.794, 8.012, 20.553], [4.904, 2.278, 19.741], [9.915, 6.668, 19.134], [8.039, 9.017, 20.503], [9.624, 6.346, 16.888], [1.084, 2.864, 24.202], [4.608, 7.727, 18.829], [2.835, 5.526, 23.103], [9.829, 9.406, 24.57], [9.742, 0.005, 20.996], [4.543, 10.389, 18.867], [7.719, 2.208, 19.887], [1.697, 6.828, 12.588], [3.947, 7.184, 15.248], [6.313, 8.434, 16.287], [3.448, 7.221, 13.13], [6.468, 6.506, 17.077], [9.64, 1.2, 19.362], [7.926, 5.251, 16.643], [0.958, 6.336, 15.877], [7.725, 2.809, 12.932], [0.936, 4.311, 15.999], [1.009, 7.856, 18.793], [6.909, 4.553, 12.531], [1.249, 8.419, 15.623], [4.995, 1.692, 14.276], [9.459, 8.402, 13.224], [6.946, 4.188, 15.294], [2.65, 6.483, 16.952], [6.57, 2.087, 15.45], [8.072, 4.928, 18.665], [8.56, 2.03, 15.289]]}, "structure_after_r2SCAN": {"cell_angstrom": [10.5, 10.5, 30.0], "elements": "O O O O O O O O O O Si O O Si O Si O Si Si Si O O Si O Si Si O O O O O O O O O Si Si Si Si O O O O Si Si Si Si O O O O O O Si O Si Si Si O Si Si O O O Si O O O O O O O O O Hf O O Hf O O O O Hf Hf O Hf Hf O O O O O O O Hf Hf Hf O O O Hf O O O O Hf O O O O O Hf Hf O O O O Hf O O O Hf Hf O O Hf Hf O O O Hf O Hf O O Hf Hf O Hf O Hf O O O O Sn Ag Ag O O Sn Sn Sn O O O Sn O O O O O Sn O O", "tags": "111111010110011001101100110001111110100000001100101011010100010101000000212212122222111121121111122112211112221212222211212122112222211111212211111111111111111111111", "positions_angstrom": [[3.781, 5.578, 10.499], [5.746, 10.493, 15.454], [9.918, 9.974, 11.171], [1.654, 0.467, 10.061], [0.872, 6.746, 10.73], [3.041, 10.333, 14.915], [4.453, 9.65, 7.136], [10.05, 4.624, 11.342], [8.537, 1.467, 6.687], [8.774, 7.001, 11.055], [5.674, 9.14, 11.816], [7.376, 3.233, 5.374], [0.946, 4.693, 7.376], [3.612, 4.301, 11.54], [5.691, 10.429, 10.833], [6.876, 3.673, 9.297], [5.668, 2.308, 6.899], [8.857, 2.189, 13.521], [1.975, 2.015, 10.498], [7.638, 4.477, 6.415], [7.178, 4.619, 10.579], [6.975, 2.092, 9.754], [7.037, 1.801, 6.159], [3.736, 7.984, 9.195], [1.393, 10.135, 14.873], [0.125, 10.34, 9.801], [4.227, 7.091, 6.788], [0.634, 2.072, 6.967], [2.06, 8.692, 7.269], [1.024, 9.98, 13.251], [2.057, 4.562, 12.301], [7.583, 6.334, 13.255], [9.124, 0.668, 13.168], [0.905, 2.301, 11.68], [0.358, 6.16, 13.819], [10.15, 5.696, 7.4], [8.228, 7.603, 12.45], [1.544, 3.213, 7.705], [5.978, 0.838, 9.546], [6.539, 0.26, 5.782], [0.088, 8.867, 9.101], [5.784, 6.479, 8.764], [7.687, 3.846, 7.913], [4.573, 2.698, 8.025], [4.531, 0.133, 14.336], [4.663, 6.861, 9.916], [0.469, 8.68, 7.519], [9.09, 5.178, 6.274], [5.272, 7.705, 11.15], [5.279, 3.87, 8.94], [4.787, 9.606, 13.086], [10.352, 9.984, 6.744], [3.363, 2.762, 10.991], [9.992, 9.889, 12.757], [9.738, 0.863, 8.874], [0.544, 3.752, 12.278], [5.798, 6.813, 7.157], [9.922, 6.034, 10.465], [4.536, 1.378, 8.981], [9.944, 0.983, 7.274], [3.575, 8.362, 7.606], [7.187, 8.822, 12.283], [6.461, 5.6, 6.328], [5.923, 2.392, 17.011], [6.073, 9.755, 6.999], [4.858, 4.355, 12.539], [9.519, 5.755, 8.893], [6.605, 8.215, 6.847], [3.15, 3.108, 7.364], [6.627, 10.364, 8.414], [1.504, 2.949, 9.293], [10.481, 7.232, 7.002], [3.864, 1.668, 22.414], [0.668, 1.008, 15.382], [0.362, 8.389, 23.804], [0.36, 9.643, 22.22], [0.336, 5.577, 18.608], [5.611, 5.805, 22.703], [10.196, 3.208, 13.608], [0.364, 6.918, 22.416], [5.61, 4.43, 24.173], [7.358, 9.645, 22.221], [9.112, 5.806, 22.703], [3.864, 3.138, 23.805], [3.757, 5.492, 18.566], [0.384, 4.358, 20.15], [0.016, 2.74, 16.161], [9.148, 8.317, 20.302], [7.361, 6.92, 22.413], [2.189, 0.29, 20.565], [1.536, 2.749, 17.429], [0.365, 4.392, 22.224], [5.477, 8.143, 20.313], [5.571, 10.706, 20.511], [2.074, 6.848, 18.643], [0.392, 9.447, 20.062], [2.23, 1.576, 18.848], [2.114, 1.99, 24.231], [2.111, 4.431, 24.182], [7.364, 10.569, 18.529], [7.55, 4.264, 20.065], [9.107, 1.991, 24.231], [2.114, 7.241, 24.231], [5.679, 5.276, 20.34], [9.13, 2.429, 17.413], [5.429, 6.791, 18.661], [0.343, 0.572, 18.8], [5.611, 9.681, 24.179], [7.362, 1.673, 22.405], [3.862, 6.92, 22.412], [2.103, 5.611, 20.556], [9.109, 0.555, 22.704], [3.714, 4.285, 20.115], [5.61, 7.239, 24.23], [9.112, 7.241, 24.229], [3.868, 9.644, 22.218], [3.859, 4.393, 22.222], [2.111, 0.555, 22.703], [1.925, 3.083, 20.149], [7.298, 7.729, 18.722], [0.361, 1.668, 22.42], [3.828, 9.39, 20.036], [3.863, 8.389, 23.803], [9.102, 5.628, 20.562], [2.112, 9.682, 24.172], [7.362, 3.139, 23.8], [5.597, 1.328, 18.634], [9.355, 3.086, 20.106], [7.362, 4.397, 22.218], [5.616, 1.988, 24.228], [7.361, 8.39, 23.804], [9.11, 4.433, 24.175], [5.614, 0.553, 22.703], [2.109, 8.288, 20.207], [4.158, 2.611, 19.228], [9.191, 6.941, 18.786], [7.267, 9.255, 20.121], [8.942, 7.093, 16.583], [0.362, 3.141, 23.808], [3.873, 8.016, 18.352], [2.113, 5.803, 22.708], [9.107, 9.682, 24.176], [9.013, 0.252, 20.624], [3.79, 10.729, 18.432], [6.98, 2.478, 19.577], [1.691, 6.775, 12.526], [3.69, 7.187, 15.367], [6.163, 8.491, 16.052], [3.37, 7.258, 13.165], [6.083, 6.43, 16.68], [8.888, 1.422, 19.027], [7.756, 5.344, 16.216], [0.246, 6.786, 15.708], [7.672, 2.798, 12.626], [-0.773, 4.756, 15.915], [0.349, 8.111, 18.448], [6.818, 4.603, 12.594], [0.863, 8.76, 15.536], [4.797, 1.721, 13.951], [9.42, 8.425, 13.227], [6.683, 4.268, 14.796], [1.927, 6.465, 16.655], [6.294, 2.217, 15.169], [7.832, 5.144, 18.288], [8.316, 2.085, 15.046]]}, "run_times": ["melt and quench of 2 cells with the learned potential PET-MAD, 64 runs (165 atoms): 2,189 to 5,012 s each on 4 vCPUs (AMD EPYC, Intel Xeon).", "r²SCAN relaxation, 127 runs (165 atoms): 136 to 1,533 s each on 16 vCPUs (AMD EPYC, Intel Xeon).", "HSE06 single point, 4 runs (165 atoms): 758 to 1,166 s each on 16 vCPUs (Intel Xeon)."]}